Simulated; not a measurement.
{"formula": "TiH", "space_group": "P4_2/mmc", "property": "optical response and colour of a metal", "method": {"name": "r²SCAN", "program": "dft", "known_error": "In our tests on 21 metals, its reflectance near 633 nm missed the measured one by 4 percentage points in the median, but by 19 to 28 in copper, TiN and AuAl₂, and in an earlier test by 38 in VN."}, "notes": ["The spectrum is that of independent particles, without local fields or spin–orbit coupling. The free electrons' damping isn't calculated, but taken as 0.1 eV. The transitions between bands are smeared by 0.1 eV, and their lifetimes, which would smooth peaks and dips, are left out.", "A reflectance is a flat surface's at normal incidence, and the colour is that of its mirror reflection in daylight. They and ε are means over polarisations. The film is free-standing and has that mean ε, and the sunlight is AM1.5G. The sphere is far smaller than the wavelength, and a value for a range is a mean over photon energy. The dip is the lowest clear local minimum from 390 to 750 nm, and its place is only rough.", "The lowest plasmon is taken as the first energy at which ε₁ rises through zero with an ε₂ under 2, or under 5 if that zero is sharp. The strongest peak of energy loss can lie far higher."], "values": {"unscreened_plasma_energy_of_free_electrons_eV": 3.31, "least_unscreened_plasma_energy_over_polarisations_eV": 2.53, "polarisation_of_plasmon_and_onset": "along c", "lowest_plasmon_eV": 5.55, "interband_onset_eV": null, "reflectance_percent": {"450 nm": 53, "550 nm": 47, "633 nm": 49, "650 nm": 50}, "permittivity_at_633_nm": {"ε1": 3.9, "ε2": 18}, "dip_in_reflectance": {"wavelength_nm": 560, "reflectance_percent": 46}, "interband_ε2": {"0.5 eV": 30, "0.75 eV": 31, "1 eV": 28, "1.25 eV": 25, "1.5 eV": 22, "2 eV": 18, "3 eV": 15, "5 eV": 3.7}, "colour_CIELAB": {"L*": 75, "a*": 2, "b*": -5, "C*": 6}, "sunlight_absorbed_by_an_opaque_piece_percent": 45, "daylight_through_a_10_nm_film_percent": 24, "width_of_hyperbolic_range_eV": 0.0, "absorption_of_a_small_sphere_in_water_um2_per_um3": {"400 to 700 nm": 14, "700 to 1350 nm": 5.6}, "mean_interband_ε2_from_800_to_2500_nm": 28}, "structure": {"cell": {"a": 2.947, "c": 4.559}, "sites": [["Ti", "2c", 0, 0.5, 0], ["H", "2e", 0, 0, 0.25]], "relaxed_in": "r²SCAN", "starting_structure": "a calculated one from the Materials Project"}, "ground_state": {"method": "r²SCAN", "program": "dft", "energy_above_hull_meV_per_atom": 0, "magnetic_order": "none"}, "notes_on_the_results": {"notes": ["The free electrons' plasma energy is 3.31 eV (2.5 across c and 4.5 along c). The plasmon is given for light polarised along c, where the crystal conducts best. That polarisation's ε₁ first rises through zero at 2.02 eV, but with an ε₂ of 8.5 that is too damped to count as a plasmon. The lowest zero that is sharp, or has little loss, is the plasmon at 5.55 eV. By axis, the lowest plasmons are: none under 8 eV (a zero at 0.33 eV is too damped) across c and 5.55 eV (a zero at 2.02 eV is too damped) along c.", "Up to 8 eV, the mean ε₂ of the transitions between bands has a local peak of 4.6 at 7.0 eV. For light polarised along c, the ε₂ of the transitions between bands is already over 1 at 0.3 eV, the lowest energy that is looked at, so no onset is given. A clear window, in which it stays under 1 just above the plasmon, is looked for only where the plasmon lies under 5 eV.", "At 633 nm, by axis, ε is 6.3 + 23i across c and −0.92 + 8.5i along c. Depending on the polarisation, it reflects 52% across c and 42% along c, a contrast of 10 points.", "The absorption of a small sphere of it in water has no strong, clear peak between 0.5 and 5 eV, but rises to 134 μm² per μm³ by 5 eV. The sphere's plasmon needs ε₁ near −3.5 and a small ε₂.", "From 0.34 eV to 2.01 eV, ε₁ is negative for one polarisation and positive for another, and that is the widest of several such stretches. But to count as hyperbolic it has to be larger in size than ε₂ in both, and no such range is 0.05 eV wide. Within that stretch it comes nearest at 0.47 eV, where ε is 26 + 34i across c and −101 + 49i along c."]}, "run_times": {"this_property": ["r²SCAN single point with independent-particle optics (4 atoms, 1,440 k-points, 25 empty bands): 4.0 min on 4 vCPUs (AMD EPYC)."]}}